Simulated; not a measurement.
{"formula": "Ba3FeSbO7", "space_group": "I4mm", "property": "band gap", "method": {"name": "HSE06, without phonons or spin–orbit coupling, but for the values that name the coupling", "program": "dft", "known_error": "In our tests on 44 magnetic insulators of 3d metals, HSE06 missed the measured gap, mostly an edge of absorption, by 0.7 eV on average, and was usually too wide."}, "notes": ["Whether the gap is direct is judged in the zone of the magnetic cell, which is twice as large as the crystal's primitive cell and folds its bands.", "That is with the moments along c, and is only an estimate, since a magnet's band edges may be other states in the two methods.", "The remaining notes are on the crystal's structure and ground state.", "r²SCAN+U can choose the wrong magnetic order, or give one to a crystal that really has none."], "structure": {"cell": {"a": 4.035, "c": 22.275}, "sites": [["Ba", "2a", 0, 0, 0], ["Ba", "2a", 0, 0, 0.1688], ["Ba", "2a", 0, 0, 0.37], ["Fe", "2a", 0, 0, 0.574], ["Sb", "2a", 0, 0, 0.777], ["O", "2a", 0, 0, 0.486], ["O", "2a", 0, 0, 0.6914], ["O", "2a", 0, 0, 0.8661], ["O", "4b", 0, 0.5, 0.0839], ["O", "4b", 0, 0.5, 0.2811]], "relaxed_in": "r²SCAN+U (U = 2.5 eV on Fe)", "starting_structure": "a calculated one, made by putting other elements into a structure from the Materials Project or the Crystallography Open Database and relaxing it with the learned potential PET-OMat"}, "values": {"band_gap_eV": 2.47, "gap_type": "indirect", "least_direct_gap_eV": 2.9, "band_gap_with_spin_orbit_eV": 2.47, "sizes_of_the_largest_moments_within_atomic_spheres_μB": {"Fe": 3.9, "O": 0.17}}, "ground_state": {"method": "r²SCAN+U", "program": "dft", "energy_above_hull_meV_per_atom": 2, "band_gap_eV": 1.63, "band_gap_with_spin_orbit_eV": 1.63, "magnetic_order": "antiferromagnetic"}, "notes_on_the_results": {"notes": ["Spin–orbit coupling doesn't change the gap in r²SCAN+U on this structure, and so is taken not to change HSE06's."]}, "run_times": {"this_property": ["HSE06 single point with band energies (24 atoms, 20 k-points, bands at 3 k-points, spin-polarised): 60 s on 16 vCPUs (AMD EPYC)."]}}